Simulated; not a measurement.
{"formula": "Pd3AuSn2", "space_group": "Pmc2_1", "property": "Bader charges", "method": {"name": "r²SCAN, with Bader's analysis of the density", "program": "our DFT code", "known_error": "In our tests on over 100 crystals, our DFT code's and VASP's mean charges of an element differed by 0.01 e in the median, and by about 0.3 e at most, in perchlorates, where our DFT code's match a calculation with all the electrons."}, "notes": ["Sites are numbered by element in the order of the structure's list, and are given only where an element's atoms differ by 0.05 e or more.", "A Bader charge is not an oxidation state: in a salt it's usually smaller, and in an alloy it also counts how the atoms share the space.", "Our own script averages the atoms' charges, and gives any maximum of the density on a bond between two like atoms of a non-metal or metalloid to those atoms.", "Electrons between the atoms, as in an electride, count as an atom's unless the density has a maximum there.", "The values leave out spin–orbit coupling."], "caution": "The crystal's structure or ground state is in some doubt; see the notes after the results.", "structure": {"cell": {"a": 4.488, "b": 8.234, "c": 5.666}, "sites": [["Pd", "2a", 0, 0.0367, 0], ["Pd", "2a", 0, 0.3119, 0.3399], ["Pd", "2b", 0.5, 0.1921, 0.7163], ["Au", "2b", 0.5, 0.4653, 0.0776], ["Sn", "2a", 0, 0.3477, 0.8246], ["Sn", "2b", 0.5, 0.1309, 0.2497]], "relaxed_in": "r²SCAN", "starting_structure": "a calculated one from the Alexandria database"}, "values": {"mean_charges_e": {"Pd": -0.37, "Au": -0.42, "Sn": 0.77}, "charges_of_unlike_sites_e": {"Pd1": -0.33, "Pd2": -0.36, "Pd3": -0.42}, "mean_basin_volumes_Å3": {"Pd": 17.4, "Au": 19.5, "Sn": 16.5}}, "ground_state": {"method": "r²SCAN", "program": "our DFT code", "energy_above_hull_meV_per_atom": 60, "magnetic_order": "none"}, "notes_on_the_results": {"notes": ["The remaining notes are on the crystal's structure and ground state.", "Another structure of this formula, one from the Materials Project in space group P-3m1, lies 14 meV per atom below the crystal."]}, "run_times": {"this_property": ["Our DFT code, r²SCAN single point with Bader charges (12 atoms, 450 k-points): 28 s on 16 vCPUs (Intel Xeon)."]}}